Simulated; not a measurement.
{"formula": "Ag2ZnAlSe4", "space_group": "I-4", "property": "Bader charges", "method": {"name": "r²SCAN+rVV10, with Bader's analysis of the density", "program": "our DFT code", "known_error": "In our tests on over 100 crystals, our DFT code's and VASP's mean charges of an element differed by 0.01 e in the median, and by about 0.3 e at most, in perchlorates, where our DFT code's match a calculation with all the electrons."}, "notes": ["A Bader charge is not an oxidation state: in a salt it's usually smaller, and in an alloy it also counts how the atoms share the space.", "Our own script averages the atoms' charges, and gives any maximum of the density on a bond between two like atoms of a non-metal or metalloid to those atoms.", "Electrons between the atoms, as in an electride, count as an atom's unless the density has a maximum there."], "values": {"mean_charges_e": {"Ag": 0.37, "Zn": 0.82, "Al": 2.22, "Se": -0.94}, "mean_basin_volumes_Å3": {"Ag": 22.5, "Zn": 14.5, "Al": 6.3, "Se": 31.7}}, "structure": {"cell": {"a": 5.944, "c": 10.908}, "sites": [["Ag", "2a", 0, 0, 0], ["Ag", "2c", 0, 0.5, 0.25], ["Zn", "2b", 0, 0, 0.5], ["Al", "2d", 0, 0.5, 0.75], ["Se", "8g", 0.2225, 0.2538, 0.6264]], "relaxed_in": "r²SCAN+rVV10", "starting_structure": "a calculated one from the Alexandria database"}, "ground_state": {"method": "r²SCAN+rVV10", "program": "our DFT code", "energy_above_hull_meV_per_atom": 71, "magnetic_order": "none"}, "run_times": {"this_property": ["Our DFT code, r²SCAN+rVV10 single point with Bader charges (8 atoms, 432 k-points): 46 s on 4 vCPUs (AMD EPYC)."]}}